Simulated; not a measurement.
{"material": "amorphous SiO₂/largely crystalline HfO₂ with an oxide layer of 50% Ge and 50% Nb", "family": "dipole layers between amorphous silica and largely crystalline hafnia", "design": {"dopant": "Nb", "codopant": "Ge", "share": 50}, "added_cations_1e14_per_cm2": {"Ge": 3.63, "Nb": 3.63}, "method": "Learned potentials made this structure. NEP89 quenched the two films, and PET-MAD relaxed them, and then, with every mass set to 25 u, melted the middle of the stack at 5000 K, held it at 3200 K for 4.5 ps, cooled it to 1400 K in 9 ps and then to 100 K, and relaxed it. r²SCAN at 500 eV (PAW, Γ point, dipole correction) then relaxed it for up to 12 steps, towards 0.12 eV/Å. Atoms tagged 0 stayed where the potentials put them, and those tagged 2 moved as one body. The undoped stacks' and crystalline oxides' values were calculated beforehand in the DFT code, with the same PAW files. A threshold shift is the vacuum step of a blank, which is the same stack with a layer of HfO₂, less this stack's.", "check_against_measurements": "This method missed its check: for six elements, differences between mean shifts were 0.32 V off, where 0.25 was allowed and predicting no change gives 0.44. That supports a large change's direction, and not its size. The other quantities are unchecked. No measured shift was compared for Ge. No measured shift was compared for Nb.", "limits": "There is no silicon channel, gate metal or fixed charge, and the layer was put at the interface by hand. The potentials have no explicit long-range electrostatics. PET-MAD's energies favour large dipoles more than r²SCAN's do, so it probably exaggerates differences between layers. The slab's free faces can set its gap. The melt's height is fixed by an assumed volume for each oxide, which the added thickness mostly repeats.", "note": "This is one small glass. Its step scatters from glass to glass by 0.6 to 1.2 V, depending on the layer, so only the mean of many is a prediction. A state's shares are as the DFT code divides it among the atoms, and another division would give other shares.", "zero_of_the_shifts": "The blank only adds HfO₂ to HfO₂, which should shift nothing, yet its vacuum step lies 0.26 ± 0.05 V from that of the stack with no layer, for an unknown cause. So the zero of these shifts is unsure by about that much, and those from the blank were mostly more negative than the measured ones. This layer's mean shift is negative from the blank and positive from the stack with no layer, so the calculation doesn't show which way it moves a threshold.", "threshold_shift_of_all_cells_V": {"mean": -0.135, "standard_error": 0.064, "cells": 125, "mean_from_the_stack_with_no_layer": 0.124}, "r2SCAN": {"vacuum_step_hafnia_less_silica_eV": -1.762, "slab_gap_eV": 3.743, "highest_filled_state_shares": {"Si": 0.04, "O": 0.96, "Hf": 0.0, "Nb": 0.0, "Ge": 0.0}, "lowest_empty_state_shares": {"Si": 0.0, "O": 0.35, "Hf": 0.09, "Nb": 0.56, "Ge": 0.0}, "threshold_shift_V": -0.151, "largest_force_left_eV_per_angstrom": 0.095, "dopants": {"Ge": {"effective_coordination_number": 4.07, "oxygen_bond_angstrom": 1.772, "share_of_its_oxygens_on_Si": 0.29, "share_of_its_oxygens_on_Hf": 0.59}, "Nb": {"effective_coordination_number": 4.54, "oxygen_bond_angstrom": 1.903, "share_of_its_oxygens_on_Si": 0.29, "share_of_its_oxygens_on_Hf": 0.35}}, "Si_O_Si_bridges": 40, "oxygens_on_one_Si": 16, "O_O_bonds": 0}, "structure_from_the_learned_potentials": {"cell_angstrom": [10.5, 10.5, 30.0], "elements": "Si Si O O O O Si Si O Si Si Si O O Si O O O O O Si Si Si O Si Si O O Si Si O Si O O O O O Si Si O O O O O O O O O O O Si O Si O O O Si O O O Si O O O O O O O O Si Si O O O O O O O O Hf Hf O Hf Hf O O Hf O O Hf Hf O O O Hf O O O O O O O Hf O O Hf Hf Hf Hf O O Hf Hf O O O Hf Hf O O O O O O Hf O O Hf Hf O O O O Hf O O Hf O O O Hf O Hf O O O O O Nb O Nb O O O O O Ge O O O O O Ge O Ge Nb Ge O O Nb", "tags": "01010001011101111101010101100000111011110001101110110101101000011001101012222211222222211221121212121111111222211221222111212212121221111122111111111111111111111111111111", "positions_angstrom": [[0.085, 1.847, 6.554], [1.136, 8.295, 9.664], [5.733, 1.923, 9.217], [1.453, 1.523, 10.853], [9.48, 2.924, 5.923], [9.494, 8.159, 6.494], [8.336, 3.964, 6.55], [1.062, 0.201, 11.698], [6.788, 7.422, 6.265], [2.68, 1.223, 14.252], [6.778, 2.473, 10.321], [3.276, 9.263, 16.159], [6.843, 3.628, 5.976], [3.03, 6.418, 11.666], [4.458, 7.162, 11.422], [3.365, 5.146, 13.935], [5.639, 6.084, 11.633], [8.823, 8.521, 13.408], [8.656, 5.58, 6.446], [7.84, 8.464, 15.997], [0.212, 9.227, 6.846], [1.606, 3.124, 10.562], [4.4, 2.756, 8.822], [8.21, 6.144, 10.913], [8.275, 7.118, 6.926], [8.766, 7.387, 10.052], [1.566, 9.343, 10.867], [4.267, 8.167, 5.483], [3.259, 9.254, 6.233], [3.869, 7.798, 8.602], [1.657, 8.867, 6.122], [5.261, 3.991, 6.236], [6.735, 4.09, 10.302], [6.736, 8.65, 18.663], [1.809, 4.062, 11.901], [4.216, 2.88, 5.611], [5.914, 6.98, 14.334], [8.627, 9.596, 12.153], [7.983, 8.585, 17.635], [3.167, 3.271, 9.864], [1.594, 2.156, 6.005], [10.28, 0.24, 6.358], [2.362, 7.375, 9.029], [4.701, 7.827, 9.966], [1.659, 0.504, 13.188], [8.092, 7.309, 8.547], [8.288, 1.931, 9.987], [4.031, 1.608, 13.438], [7.558, 0.681, 16.106], [3.715, 9.208, 7.804], [6.984, 5.233, 11.417], [8.918, 5.459, 14.737], [5.203, 6.975, 6.162], [7.38, 4.465, 12.789], [8.313, 3.641, 8.131], [8.301, 8.75, 10.8], [9.104, 8.727, 14.979], [0.012, 2.103, 8.156], [10.4, 7.317, 10.088], [4.516, 6.73, 7.602], [3.172, 1.799, 6.282], [5.078, 5.465, 5.537], [3.427, 1.845, 7.893], [6.094, 2.018, 11.678], [0.049, 3.516, 10.001], [3.462, 0.288, 5.726], [4.916, 3.97, 7.849], [3.675, 7.987, 15.144], [7.407, 0.031, 12.566], [9.313, 2.744, 9.024], [2.311, 5.38, 12.719], [0.502, 9.185, 8.464], [9.8, 10.208, 15.15], [4.445, 4.13, 22.704], [1.968, 2.374, 24.462], [4.778, 5.879, 24.516], [10.027, 2.372, 24.516], [1.969, 5.877, 24.463], [5.659, 9.363, 20.837], [0.288, 8.611, 17.877], [3.335, 9.376, 22.989], [7.217, 9.378, 24.46], [5.922, 7.625, 24.09], [0.671, 4.121, 24.092], [4.445, 0.627, 22.705], [1.917, 7.627, 22.503], [0.67, 7.623, 24.09], [0.781, 9.347, 19.694], [9.32, 2.577, 14.395], [0.673, 0.622, 24.092], [8.586, 9.375, 22.989], [0.271, 4.214, 18.76], [3.078, 0.624, 18.963], [9.697, 0.624, 22.704], [1.722, 4.026, 20.363], [7.168, 7.623, 22.503], [5.224, 2.453, 17.27], [1.968, 9.374, 24.462], [8.194, 9.301, 20.843], [7.219, 5.878, 24.463], [0.557, 5.784, 20.833], [7.823, 1.472, 18.574], [1.635, 3.533, 16.824], [0.71, 5.054, 16.088], [5.462, 6.541, 17.222], [1.928, 7.412, 20.383], [6.76, 4.55, 20.45], [3.334, 5.878, 22.989], [5.92, 0.625, 24.091], [4.777, 9.375, 24.516], [7.215, 2.374, 24.461], [1.762, 0.502, 20.414], [7.038, 0.715, 20.416], [10.028, 5.873, 24.514], [1.917, 4.126, 22.506], [3.012, 9.311, 20.879], [8.584, 2.372, 22.99], [8.585, 5.873, 22.989], [4.775, 2.379, 24.517], [8.532, 2.162, 20.87], [0.573, 2.128, 20.201], [1.869, 9.013, 16.878], [9.695, 4.121, 22.705], [4.48, 9.404, 17.183], [3.335, 2.378, 22.989], [7.167, 0.625, 22.505], [5.136, 4.39, 19.177], [5.92, 4.127, 24.092], [4.61, 5.829, 15.334], [7.165, 4.127, 22.506], [5.968, 2.564, 20.587], [1.918, 0.628, 22.504], [9.696, 7.624, 22.702], [4.429, 2.358, 19.192], [3.295, 5.235, 16.946], [3.07, 5.673, 20.647], [4.41, 9.512, 19.156], [3.493, 7.601, 19.012], [4.446, 7.627, 22.702], [10.027, 9.373, 24.516], [9.434, 2.609, 19.07], [8.357, 5.957, 20.911], [9.659, 5.833, 19.361], [5.554, 0.654, 19.077], [8.922, 7.298, 18.136], [5.594, 10.018, 14.423], [6.659, 2.292, 14.346], [9.135, 9.74, 17.806], [9.303, 1.433, 15.788], [3.077, 0.068, 15.283], [4.306, 5.939, 18.418], [10.297, 7.695, 15.514], [2.102, 2.435, 15.22], [8.224, 4.266, 19.092], [0.966, 6.097, 13.376], [0.024, 2.084, 17.194], [6.832, 1.932, 17.119], [9.971, 10.466, 11.908], [8.065, 3.105, 16.525], [5.994, 6.521, 20.191], [2.671, 3.406, 18.59], [4.549, 8.465, 12.388], [5.078, 8.44, 14.043], [3.086, 2.419, 20.901], [0.051, 6.05, 14.85], [5.897, 1.072, 13.297], [6.846, 8.062, 20.595], [6.142, 4.586, 15.365], [0.885, 6.902, 18.684], [7.703, 4.022, 14.598]]}, "structure_after_r2SCAN": {"cell_angstrom": [10.5, 10.5, 30.0], "elements": "Si Si O O O O Si Si O Si Si Si O O Si O O O O O Si Si Si O Si Si O O Si Si O Si O O O O O Si Si O O O O O O O O O O O Si O Si O O O Si O O O Si O O O O O O O O Si Si O O O O O O O O Hf Hf O Hf Hf O O Hf O O Hf Hf O O O Hf O O O O O O O Hf O O Hf Hf Hf Hf O O Hf Hf O O O Hf Hf O O O O O O Hf O O Hf Hf O O O O Hf O O Hf O O O Hf O Hf O O O O O Nb O Nb O O O O O Ge O O O O O Ge O Ge Nb Ge O O Nb", "tags": "01010001011101111101010101100000111011110001101110110101101000011001101012222211222222211221121212121111111222211221222111212212121221111122111111111111111111111111111111", "positions_angstrom": [[0.085, 1.847, 6.554], [1.141, 8.265, 9.632], [5.733, 1.923, 9.217], [1.459, 1.427, 10.88], [9.48, 2.924, 5.923], [9.494, 8.159, 6.494], [8.336, 3.964, 6.55], [1.158, 0.076, 11.714], [6.788, 7.422, 6.265], [2.875, 0.893, 14.29], [6.804, 2.318, 10.346], [3.528, 8.904, 16.187], [6.843, 3.628, 5.976], [3.212, 6.215, 11.656], [4.582, 7.053, 11.403], [3.657, 4.862, 13.874], [5.836, 6.06, 11.596], [9.102, 8.206, 13.446], [8.656, 5.58, 6.446], [8.146, 8.056, 16.019], [0.212, 9.227, 6.846], [1.621, 3.028, 10.584], [4.4, 2.756, 8.822], [8.354, 5.917, 10.796], [8.275, 7.118, 6.926], [8.825, 7.247, 10.018], [1.641, 9.254, 10.844], [4.267, 8.167, 5.483], [3.259, 9.254, 6.233], [3.869, 7.798, 8.602], [1.657, 8.867, 6.122], [5.261, 3.991, 6.236], [6.716, 3.924, 10.423], [7.049, 8.11, 18.672], [1.896, 3.898, 11.952], [4.216, 2.88, 5.611], [6.154, 6.71, 14.32], [8.814, 9.314, 12.242], [8.305, 8.069, 17.654], [3.168, 3.221, 9.876], [1.594, 2.156, 6.005], [10.28, 0.24, 6.358], [2.362, 7.375, 9.029], [4.708, 7.792, 9.97], [1.836, 0.31, 13.175], [8.092, 7.309, 8.547], [8.32, 1.857, 9.943], [4.242, 1.298, 13.536], [7.939, 0.317, 16.002], [3.715, 9.208, 7.804], [7.116, 5.111, 11.43], [9.258, 5.091, 14.787], [5.203, 6.975, 6.162], [7.565, 4.362, 12.804], [8.313, 3.641, 8.131], [8.386, 8.54, 10.886], [9.405, 8.398, 15.021], [0.012, 2.103, 8.156], [10.451, 7.224, 10.01], [4.516, 6.73, 7.602], [3.172, 1.799, 6.282], [5.078, 5.465, 5.537], [3.427, 1.845, 7.893], [6.241, 1.643, 11.668], [0.067, 3.458, 10.044], [3.462, 0.288, 5.726], [4.916, 3.97, 7.849], [3.897, 7.633, 15.163], [7.592, -0.296, 12.723], [9.313, 2.744, 9.024], [2.541, 5.17, 12.725], [0.502, 9.185, 8.464], [10.123, 9.87, 15.156], [4.885, 3.556, 22.699], [2.409, 1.8, 24.457], [5.218, 5.305, 24.511], [10.468, 1.798, 24.512], [2.409, 5.303, 24.458], [6.051, 8.805, 20.862], [0.593, 8.143, 17.937], [3.775, 8.802, 22.984], [7.658, 8.804, 24.456], [6.363, 7.051, 24.086], [1.111, 3.548, 24.086], [4.885, 0.053, 22.7], [2.357, 7.053, 22.498], [1.11, 7.049, 24.085], [1.145, 8.849, 19.75], [9.592, 2.299, 14.258], [1.114, 0.048, 24.087], [9.026, 8.801, 22.984], [0.69, 3.71, 18.739], [3.485, 0.103, 18.979], [10.138, 0.05, 22.699], [2.135, 3.485, 20.37], [7.608, 7.049, 22.498], [5.582, 1.932, 17.263], [2.409, 8.8, 24.457], [8.608, 8.725, 20.825], [7.659, 5.304, 24.458], [0.97, 5.235, 20.828], [8.181, 1.043, 18.528], [1.974, 3.202, 16.885], [1.067, 4.74, 16.135], [5.804, 6.087, 17.247], [2.34, 6.881, 20.376], [7.187, 3.986, 20.449], [3.774, 5.305, 22.984], [6.36, 0.051, 24.086], [5.217, 8.801, 24.511], [7.655, 1.8, 24.456], [2.177, -0.034, 20.422], [7.466, 0.172, 20.396], [10.468, 5.299, 24.509], [2.358, 3.552, 22.501], [3.424, 8.756, 20.868], [9.024, 1.798, 22.985], [9.025, 5.3, 22.984], [5.215, 1.805, 24.512], [8.966, 1.586, 20.854], [1.001, 1.601, 20.159], [2.2, 8.599, 17.02], [10.135, 3.547, 22.7], [4.794, 9.017, 17.148], [3.775, 1.804, 22.984], [7.607, 0.051, 22.5], [5.592, 3.846, 19.16], [6.36, 3.553, 24.087], [4.897, 5.497, 15.3], [7.605, 3.553, 22.501], [6.388, 2.013, 20.6], [2.358, 0.054, 22.499], [10.136, 7.05, 22.697], [4.841, 1.82, 19.2], [3.65, 4.769, 16.922], [3.494, 5.131, 20.634], [4.819, 8.97, 19.128], [3.894, 7.055, 19.005], [4.886, 7.053, 22.697], [10.468, 8.799, 24.511], [9.845, 2.083, 19.043], [8.776, 5.393, 20.916], [10.055, 5.318, 19.358], [5.955, 0.115, 19.108], [9.257, 6.778, 18.136], [5.762, 9.735, 14.506], [6.919, 2.029, 14.307], [9.428, 9.239, 17.883], [9.649, 1.149, 15.652], [3.175, -0.324, 15.293], [4.701, 5.382, 18.428], [10.599, 7.374, 15.578], [2.332, 2.109, 15.259], [8.65, 3.734, 19.088], [1.27, 5.918, 13.464], [0.321, 1.698, 17.131], [7.213, 1.514, 17.062], [10.089, 10.274, 11.988], [8.383, 2.735, 16.444], [6.411, 5.957, 20.202], [3.107, 2.949, 18.605], [4.676, 8.296, 12.446], [5.282, 8.158, 14.068], [3.506, 1.875, 20.903], [0.365, 5.735, 14.919], [6.095, 0.772, 13.341], [7.233, 7.514, 20.608], [6.43, 4.276, 15.368], [1.238, 6.429, 18.711], [7.976, 3.724, 14.537]]}, "run_times": ["melt and quench of 2 cells with the learned potential PET-MAD, 64 runs (170 atoms): 2,487 to 5,472 s each on 4 vCPUs (AMD EPYC, Intel Xeon).", "r²SCAN relaxation, 128 runs (170 atoms): 121 to 1,749 s each on 16 vCPUs (AMD EPYC, Intel Xeon).", "HSE06 single point, 4 runs (170 atoms): 461 to 986 s each on 16 vCPUs (AMD EPYC, Intel Xeon)."]}